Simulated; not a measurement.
{"formula": "TiNiGa", "space_group": "P6_3/mmc", "property": "magnetic ground state among collinear orders", "method": {"name": "r²SCAN", "program": "dft", "known_error": "On metals with no moment on V to Ni or in an f shell in our tests, it told rightly whether a magnet has a net moment or is an antiferromagnet in 4 of 7, gave moments to 7 of 18 that have no magnetic order, and made weak magnets' moments several times too large. Its competing phases and elements may have used any of our builds. Put on one zero, their energies agreed within 0.13 meV per atom in nine of ten, but about one magnetic run in fifty ended in another state."}, "notes": ["The moments are spins alone, and a site's is that within a sphere whose radius is about 0.4 of its atom's shortest bond.", "Plain r²SCAN's moments in the antiferromagnetic metals that we tested were about right where the measured ones are large, but 1 to 2 μB too high where those are about 2 μB or less. Plain r²SCAN also gives moments, small or large, to many metals that have no magnetic order."], "caution": "Some of these results are doubtful; see the notes after them.", "structure": {"cell": {"a": 4.167, "c": 5.419}, "sites": [["Ti", "2a", 0, 0, 0], ["Ni", "2c", "1/3", "2/3", 0.25], ["Ga", "2d", "1/3", "2/3", 0.75]], "relaxed_in": "r²SCAN", "starting_structure": "a calculated one from the Alexandria database"}, "values": {"magnetic_order": "antiferromagnetic", "kind_of_order_is_decided_in_this_method": true, "net_moment_μB_per_formula_unit": 0.0, "site_moments_μB": {"Ti": [0.37, -0.37], "Ni": [0.11, -0.11, 0.0]}, "list_of_orders": [{"order": "parallel spins (0.5 μB on Ti)", "energy_meV_per_magnetic_atom": 0}, {"order": "the ground state's order (spins opposed in half of the Ti–Ti pairs at 2.75 Å and none at 4.15 Å)", "energy_meV_per_magnetic_atom": 1.5}, {"order": "spins opposed in half of the Ti–Ti pairs at 2.75 Å and 2/3 at 4.15 Å", "energy_meV_per_magnetic_atom": 2.8}, {"order": "spins opposed in none of the Ti–Ti pairs at 2.75 Å and 2/3 at 4.15 Å (0.5 μB on Ti)", "energy_meV_per_magnetic_atom": 4.0}]}, "ground_state": {"method": "r²SCAN", "program": "dft", "energy_above_hull_meV_per_atom": 29}, "notes_on_the_results": {"notes": ["By their coarse meshes of k-points, the list's energies can be several meV off.", "The crystal lies 29 meV per atom above another structure of this formula, a measured one (COD 1522447) in space group P-62m.", "Spins are opposed in half of the Ti–Ti pairs at 2.71 Å. The spins form (001) layers 2.7 Å apart, two up and two down.", "This is the lowest state found from seven collinear starts. The list's distances and energies, per Ti, are from rougher runs with fewer k-points, on the structure relaxed from parallel spins. With the two compared states relaxed and with the full k-points, this state lies 4.4 meV per Ti below parallel spins. The list leaves out the state without moments, which lies at +33.", "In its magnetic order, a distortion shifts atoms by up to 0.02 Å, which is averaged out in the structure that is given."]}}